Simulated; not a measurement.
{"formula": "BaAg2SbTe4", "space_group": "I222", "property": "orbital make-up of the electronic states", "method": {"name": "r²SCAN+rVV10, with Löwdin's projections of the states", "program": "our DFT code", "known_error": "In our tests on 61 crystals, our DFT code and VASP agreed within 0.05 eV on a centre and 1 point on a share nine times in ten, but another choice of orbitals often changes a share by 10 to 60% of itself, and typically moves a centre by 0.1 eV, or by 0.3 for an early metal's d and 0.7 for a metal's p."}, "notes": ["Our DFT code projects the states on free atoms' orbitals, made orthogonal by Löwdin's method, and our own script averages over energy, so counts and shares are approximate.", "A shell's centre is the mean energy of the middle 80% of its filled states, over all its element's atoms, and its marks are the means around their 10% and 90% points. Its count includes its share of the bonds, so a formally empty shell has one too.", "Energies are from the Fermi level, and states are counted down to −12 eV, or −17 for Ba 5p, Sb 5s, Sb 5p, Te 5s and Te 5p. A shell may have gaps between its marks, so its centre is a mean and needn't be a level. Weight in a distant band can pull a mark far out, and the centre too.", "Densities of states are of both spins, and are converged to about 5%, except beside narrow peaks and in dips. Those at the Fermi level are averaged over about 0.1 eV, so beside a steep edge they take in its tail.", "The rest of the states lies in shells that aren't named, such as most elements' outer s, or in no orbital, as between the atoms. Most metals' empty p shells aren't projected on, so their neighbours' counts and shares take in part of that weight.", "The empty d shell of Ba is projected on for the shares, and not for the counts.", "The d shell of Ba is wide enough to take in part of the neighbours' states, so its weight at the Fermi level can be too high.", "These states are calculated without spin–orbit coupling, which would split Ba 5p, Sb 5p and Te 5p."], "values": {"filled_shells": {"Ag 4d": {"electrons_per_atom": 9.9, "centre_eV": -4.34, "lower_mark_eV": -5.1, "upper_mark_eV": -3.1}, "Ba 5p": {"electrons_per_atom": 6.0, "centre_eV": -13.79, "lower_mark_eV": -13.9, "upper_mark_eV": -13.3}, "Sb 5s": {"electrons_per_atom": 1.8, "centre_eV": -9.74, "lower_mark_eV": -12.5, "upper_mark_eV": -3.1}, "Sb 5p": {"electrons_per_atom": 2.8, "centre_eV": null, "lower_mark_eV": null, "upper_mark_eV": -2.4}, "Te 5s": {"electrons_per_atom": 1.9, "centre_eV": -11.24, "lower_mark_eV": -12.5, "upper_mark_eV": -7.5}, "Te 5p": {"electrons_per_atom": 4.7, "centre_eV": -2.7, "lower_mark_eV": -5.2, "upper_mark_eV": -1.0}}, "states_at_the_fermi_level_per_eV_per_atom": 0.51, "mean_states_per_eV_per_atom_in_ranges_from_the_fermi_level": {"−1.5 to 0 eV": 0.45, "−0.3 to 0 eV": 0.4, "0 to 0.3 eV": 0.36, "0 to 1.5 eV": 0.23}, "shares_at_the_fermi_level_percent": {"Te 5p": 71, "Sb 5s": 12, "Ag 4d": 5, "Ba 5d": 3, "Sb 5p": 2, "Te 5s": 1, "the rest": 6}, "states_at_the_fermi_level_per_eV_per_atom_of_its_element": {"Ag 4d": 0.092, "Ba 5d": 0.12, "Sb 5s": 0.48, "Sb 5p": 0.08, "Te 5s": 0.012, "Te 5p": 0.72}}, "structure": {"cell": {"a": 7.587, "b": 8.058, "c": 8.777}, "sites": [["Ag", "4i", 0, 0, 0.3331], ["Ba", "2b", 0.5, 0, 0], ["Sb", "2d", 0, 0.5, 0], ["Te", "8k", 0.217, 0.2927, 0.1883]], "relaxed_in": "r²SCAN+rVV10", "starting_structure": "a calculated one from the Alexandria database"}, "ground_state": {"method": "r²SCAN+rVV10", "program": "our DFT code", "energy_above_hull_meV_per_atom": 119, "magnetic_order": "none"}, "notes_on_the_results": {"notes": ["Part of Sb 5p lies far down, among the s bands, which pull its lower mark down to −10.1 eV, and can pull its centre too, which comes out at −4.47 eV, so neither is given as a value.", "Within 1.5 eV of the Fermi level the density of states, per eV and atom and averaged over about 0.1 eV, is highest (0.99) at −1.45 eV. Unaveraged, it is under 0.002, as in a gap or a very light band, from about +0.48 to +0.88 eV."]}, "run_times": {"this_property": ["Our DFT code, r²SCAN+rVV10 single point with density of states, 2 runs (8 atoms, 7×7×7 k-mesh, 12×12×12 k-mesh for the density of states): 46 to 51 s each on 16 vCPUs (AMD EPYC).", "Of these, the runs added for the analysis of the shells (methods run: r²SCAN+rVV10) used 14 vCPU-minutes.", "Of these, the runs added for the analysis of the Fermi level (methods run: r²SCAN+rVV10) used 12 vCPU-minutes.", "A calculation may also rest on runs that weren't added for it."]}}